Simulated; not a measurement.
{"formula": "Fe2Zn3", "space_group": "I4/mmm", "property": "orbital make-up of the electronic states", "method": {"name": "r²SCAN, with Löwdin's projections of the states", "program": "our DFT code", "known_error": "In our tests on 61 crystals, our DFT code and VASP agreed within 0.05 eV on a centre and 1 point on a share nine times in ten, but another choice of orbitals often changes a share by 10 to 60% of itself, and typically moves a centre by 0.1 eV, or by 0.3 for an early metal's d and 0.7 for a metal's p."}, "notes": ["Our DFT code projects the states on free atoms' orbitals, made orthogonal by Löwdin's method, and our own script averages over energy, so counts and shares are approximate.", "A shell's centre is the mean energy of the middle 80% of its filled states, over all its element's atoms, and its marks are the means around their 10% and 90% points. Its count includes its share of the bonds, so a formally empty shell has one too.", "In our tests against measurement (in arXiv:1505.05245 and arXiv:2007.11150), r²SCAN put the d states of Zn and Cd 1.6 to 3.2 eV too high.", "Energies are from the Fermi level, and states are counted down to −12 eV, or −17 for Zn 3d. A shell may have gaps between its marks, so its centre is a mean and needn't be a level. Weight in a distant band can pull a mark far out, and the centre too.", "Densities of states are of both spins, and are converged to about 5%, except beside narrow peaks and in dips. Those at the Fermi level are averaged over about 0.1 eV, so beside a steep edge they take in its tail.", "The rest of the states lies in shells that aren't named, such as most elements' outer s, or in no orbital, as between the atoms. Most metals' empty p shells aren't projected on, so their neighbours' counts and shares take in part of that weight.", "The remaining notes are on the crystal's structure and ground state.", "r²SCAN puts the magnetic metals Cr, Fe and Co too low in energy beside many of their compounds, so one that has been made can seem unstable, most of all where that element is among its competing phases.", "r²SCAN can give a metal moments that are too large, or that the real one lacks, and can choose the wrong order."], "caution": "The crystal's structure or ground state is in some doubt; see the notes after the results.", "structure": {"cell": {"a": 2.567, "c": 19.494}, "sites": [["Fe", "4e", 0, 0, 0.4008], ["Zn", "2a", 0, 0, 0], ["Zn", "4e", 0, 0, 0.197]], "relaxed_in": "r²SCAN", "starting_structure": "a calculated one from the Alexandria database"}, "values": {"filled_shells": {"Fe 3d": {"electrons_per_atom": 6.9, "centre_eV": -2.67, "lower_mark_eV": -4.5, "upper_mark_eV": -0.8}, "Zn 3d": {"electrons_per_atom": 10.0, "centre_eV": -7.75, "lower_mark_eV": -8.4, "upper_mark_eV": -7.2}}, "states_at_the_fermi_level_per_eV_per_atom": 0.39, "mean_states_per_eV_per_atom_in_ranges_from_the_fermi_level": {"−1.5 to 0 eV": 0.58, "−0.3 to 0 eV": 0.47, "0 to 0.3 eV": 0.33, "0 to 1.5 eV": 0.49}, "shares_at_the_fermi_level_percent": {"Fe 3d": 64, "Zn 3d": 1, "the rest": 35}, "states_at_the_fermi_level_per_eV_per_atom_of_its_element": {"Fe 3d": 0.63, "Zn 3d": 0.008}}, "ground_state": {"method": "r²SCAN", "program": "our DFT code", "energy_above_hull_meV_per_atom": 16, "magnetic_order": "ferromagnetic"}, "notes_on_the_results": {"notes": ["Within 1.5 eV of the Fermi level the density of states, per eV and atom and averaged over about 0.1 eV, is highest (0.80) at the upper end of that range. Within 1.5 eV of the Fermi level it is lowest (0.28) at +0.30 eV.", "The remaining notes are on the crystal's structure and ground state.", "Learned potentials relaxed some other structures of this formula and put them higher, and DFT didn't calculate them, so one may still be lower."]}, "run_times": {"this_property": ["Our DFT code, r²SCAN single point with density of states (5 atoms, 14×14×14 k-mesh, 26×26×26 k-mesh for the density of states, spin-polarised): 48 s on 16 vCPUs (AMD EPYC)."]}}